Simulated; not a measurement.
{"formula": "CaMg(AsO4)F", "space_group": "C2/c", "property": "electronic permittivity and Born charges", "method": {"name": "HSE06 perturbation theory, with the ions held, on the structure from r²SCAN", "program": "dft", "known_error": "In our tests of HSE06 on 19 crystals without moments, the electronic permittivity was typically 2% from the measured one, and at worst 35% too low."}, "notes": ["Those differ slightly, which adds to the error of any difference between the runs, and can by itself fail a check.", "The indices and the reflectance, at normal incidence, hold well below the gap and above the vibrations, and the polarisability is by Clausius and Mossotti's relation. A single permittivity is a mean over directions, and the single index and the reflectance follow from the mean electronic permittivity. The principal indices are listed lowest first, and the birefringence is their spread.", "Tensors have x along a and y in the plane of a and b, and a Born tensor is that of the atom at its site's listed position, with a row for each direction of the field. An element's sites are numbered in the structure's order.", "The structure's stability wasn't tested in HSE06.", "The remaining notes are on the crystal's structure and ground state.", "The gap in r²SCAN is typically 20 to 30% too narrow, by our tests."], "caution": "Some of these results are doubtful; see the notes after them.", "structure": {"cell": {"a": 6.698, "b": 8.944, "c": 7.066, "beta": 113.42}, "sites": [["Ca", "4e", 0, 0.3322, 0.25], ["Mg", "4a", 0, 0, 0], ["As", "4e", 0, 0.6787, 0.25], ["O", "8f", 0.1133, 0.2152, 0.6203], ["O", "8f", 0.179, 0.438, 0.9231], ["F", "4e", 0, 0.0818, 0.25]], "relaxed_in": "r²SCAN", "starting_structure": "a calculated one from the Materials Project"}, "values": {"electronic_permittivity": 2.73, "refractive_index": 1.65, "principal_refractive_indices": [1.636, 1.649, 1.669], "birefringence": 0.033, "reflectance_below_the_gap": 0.06, "electronic_polarisability_Å3_per_formula_unit": 8.47, "electronic_permittivity_tensor": [[2.69, 0, -0.02], [0, 2.78, 0], [-0.02, 0, 2.71]], "born_charges_e": [{"site": "Ca", "mean": 2.44, "tensor": [[2.45, 0, 0.04], [0, 2.57, 0], [-0.14, 0, 2.3]]}, {"site": "Mg", "mean": 2.21, "tensor": [[2.19, 0.27, 0.02], [0.17, 2.37, -0.05], [0.37, -0.15, 2.06]]}, {"site": "As", "mean": 3.21, "tensor": [[3.14, 0, -0.07], [0, 3.29, 0], [-0.04, 0, 3.21]]}, {"site": "O1", "mean": -1.7, "tensor": [[-1.83, 0.4, 0.22], [0.4, -1.67, -0.26], [0.19, -0.23, -1.59]]}, {"site": "O2", "mean": -1.63, "tensor": [[-1.55, -0.25, -0.3], [-0.22, -1.77, -0.16], [-0.32, -0.21, -1.56]]}, {"site": "F", "mean": -1.21, "tensor": [[-1.02, 0, 0.16], [0, -1.35, 0], [0.09, 0, -1.26]]}]}, "measured": ["Measured: refractive index 1.66 (tilasite, single crystal, at 589 nm, single listed index)."], "ground_state": {"method": "r²SCAN", "program": "dft", "energy_above_hull_meV_per_atom": 0, "magnetic_order": "none"}, "notes_on_the_results": {"notes": ["The field's k-mesh was a little too coarse. So HSE06's response is corrected by two thirds of the change that r²SCAN shows from that mesh to a converged one, since HSE06's electronic permittivity changed by about that share in our tests. Uncorrected, the mean electronic permittivity is 2.72.", "The remaining notes are on the crystal's structure and ground state.", "The crystal's relaxation began in space group Cc with 16 atoms in the primitive cell, and ended within 0.03 Å of the higher symmetry of space group C2/c."]}, "run_times": {"this_property": ["HSE06 single point (16 atoms, 16 k-points): 15 s on 16 vCPUs (AMD EPYC).", "HSE06 DFPT permittivity and Born charges with their ground state (16 atoms, 16 k-points): 7.5 min on 16 vCPUs (AMD EPYC).", "r²SCAN DFPT permittivity and Born charges with their ground state (16 atoms, 16 k-points): 36 s on 16 vCPUs (AMD EPYC).", "r²SCAN DFPT permittivity and Born charges with their ground state (16 atoms, 48 k-points, further k-points of its own for the field's response): 13 s on 16 vCPUs (AMD EPYC).", "Together these used 2.3 vCPU-hours."]}}